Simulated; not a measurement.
{"formula": "K2NaZnF6", "space_group": "Fm-3m", "property": "relaxed structure and formation energy", "method": {"name": "r²SCAN", "program": "dft", "known_error": "On oxides and halides in our tests, it missed measured formation enthalpies by 0.07 eV per atom and volumes by 1% on average. Its competing phases and elements may have used any of our builds. Put on one zero, their energies agreed within 0.13 meV per atom in nine of ten, but about one magnetic run in fifty ended in another state."}, "notes": ["The hull is built from a list of measured and predicted phases of these elements, in the same method. Most of those were relaxed by a learned potential and then loosely by DFT, which in a few left the potential's cell as it was.", "The states at the Fermi level are averaged over about 0.1 eV.", "The formation energy is relative to bcc K, bcc Na, hcp Zn and F₂ molecules.", "Our list of phases has no other structure of this formula, so none was compared.", "Without a U, r²SCAN can turn an insulating oxide or halide with moments into a metal.", "r²SCAN can give a metal moments that are too large, or that the real one lacks, and can choose the wrong order."], "caution": "Some of these results are doubtful; see the notes after them.", "values": {"formation_energy_eV_per_atom": -2.65, "energy_above_hull_meV_per_atom": 0, "cohesive_energy_eV_per_atom": 3.6, "band_gap_eV": 0.0, "states_at_fermi_level_per_eV_per_atom": 0.61, "unenhanced_sommerfeld_coefficient_mJ_per_K2_per_mol_of_atoms": 1.45, "density_g_per_cm3": 3.32, "volume_Å3_per_atom": 14.04, "magnetic_order": "ferromagnetic", "kind_of_order_is_decided_in_this_method": true, "net_moment_μB_per_formula_unit": 1.0, "dimensions_of_bonding": 3, "is_polar": false, "nearest_neighbours_Å": {"Zn–F": 1.93, "Na–F": 2.2, "K–F": 2.92}, "neighbours": {"K": "12 F at 2.92 Å [KF₁₂ cuboctahedron]", "Na": "6 F at 2.20 Å [NaF₆ octahedron]", "Zn": "6 F at 1.93 Å [ZnF₆ octahedron]", "F": "1 Zn at 1.93 Å, 1 Na at 2.20 Å and 4 K at 2.92 Å"}, "shortest_distances_of_other_pairs_Å": {"K–Na": 3.57, "K–Zn": 3.57}, "lowest_mixture_of_other_formulas": [{"formula": "K4NaZn3F12", "space_group": "Im-3m", "share_of_atoms": 0.667, "formation_energy_eV_per_atom": -2.757, "structure_is_from": "Alexandria"}, {"formula": "KF2", "space_group": "I4/mmm", "share_of_atoms": 0.2, "formation_energy_eV_per_atom": -2.048, "structure_is_from": "our own calculations"}, {"formula": "NaF", "space_group": "Fm-3m", "share_of_atoms": 0.133, "formation_energy_eV_per_atom": -2.951, "structure_is_from": "the Materials Project"}], "energy_above_that_mixture_meV_per_atom": -8}, "structure": {"cell": {"a": 8.25}, "sites": [["K", "8c", 0.25, 0.25, 0.25], ["Na", "4a", 0, 0, 0], ["Zn", "4b", 0.5, 0.5, 0.5], ["F", "24e", 0.2663, 0, 0]], "relaxed_in": "r²SCAN", "before_relaxation": {"source": "a calculated one from the Open Quantum Materials Database", "space_group": "I4/m", "cell": {"a": 5.721, "c": 8.209}, "sites": [["K", "4d", 0, 0.5, 0.25], ["Na", "2a", 0, 0, 0], ["Zn", "2b", 0, 0, 0.5], ["F", "4e", 0, 0, 0.2627], ["F", "8h", 0.23, 0.2962, 0]]}}, "notes_on_the_results": {"notes": ["DFT reaches this structure both by itself and after a learned potential has taken the relaxation's first steps. No distortion of lower symmetry was looked for, except any that an order of spins or orbitals brings, so the crystal may be unstable against one.", "The crystal's relaxation began in space group I4/m with 10 atoms in the primitive cell, and ended within 0.03 Å of the higher symmetry of space group Fm-3m.", "Through its 6 F, Na shares corners with 6 Zn. Through its 6 F, Zn shares corners with 6 Na. That count leaves out K.", "The relaxed crystal is itself among the listed phases, one from Alexandria.", "The Zn ions lie on a symmetry axis and, by a rough count from the net moment, may have their d level partly filled. Uniform strains that split it led to no clearly lower state, but no run started from a Jahn–Teller distortion that alternates from ion to ion. So r²SCAN could have missed a gap that needs such a distortion, or an order of the orbitals or charges."]}, "run_times": {"relaxation_and_ground_state": ["The learned potential PET-MAD, first guess at the structure, which DFT may not use (10 atoms): 13 s on 4 vCPUs (AMD EPYC).", "r²SCAN single point, 8 runs (10 atoms): from 9 s (6×6×6 k-mesh, light settings) to 15 s (5×5×5 k-mesh, spin-polarised, light settings) on 4 vCPUs (Intel Xeon), summing to 94 s.", "r²SCAN single point, 3 runs (spin-polarised, light settings): from 21 s (20 atoms, 108 k-points) to 40 s (40 atoms, 64 k-points) on 16 vCPUs (Intel Xeon), summing to 83 s.", "r²SCAN relaxation, 8 runs (spin-polarised): from 14 s (10 atoms, 576 k-points, 2 steps) to 4.2 min (40 atoms, 256 k-points, 2 steps) on 16 vCPUs (Intel Xeon), summing to 14 min.", "r²SCAN single point with band energies, 2 runs (10 atoms, 1,024 k-points, spin-polarised): 21 s (bands at 26 k-points) and 34 s (bands at 209 k-points) on 16 vCPUs (Intel Xeon).", "Together these used 4.4 vCPU-hours."]}}